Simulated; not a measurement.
{"step": "hfac* + H2O* → Hhfac* + OH*", "abbreviations": {"Hhfac": "hexafluoroacetylacetone (enol), C5H2O2F6", "hfac": "hexafluoroacetylacetonate, C5HO2F6"}, "face": "Ir(100)", "about": "Part of a network of reactions for the thermal atomic layer deposition of Ir on itself. The slab was cut from the crystal at rev-vdW-DF2's lattice (a = 3.859 Å), and is 7.7 Å thick, with its lowest 60% of atoms held. In rev-vdW-DF2 its surface energy is 22% above that of the lowest face that was tried, (111). In rev-vdW-DF2's tests of this slab with Cl, CO and an adatom, a finer k-mesh than the energies' moved an energy of adsorption by up to 0.009 eV (0.5%), a wider cell (where the site was the same) by 0.02 eV (0.9%), and more held layers by 0.06 eV (3.3%), where the percentages are of those energies' mean size. This face is as it was cut. A real clean Ir(100) takes on a denser, nearly hexagonal top layer, which many adsorbates undo, and which wasn't calculated.", "method": "Plane-wave PAW DFT in our DFT code. rev-vdW-DF2 made the structures and vibrations, from starts that learned potentials proposed, and r²SCAN+rVV10, optB88-vdW and RPBE are single points on those structures. optB88-vdW is close kin to rev-vdW-DF2, so their agreement shows little, and RPBE has no dispersion, so it binds large fragments too weakly. A star marks what is adsorbed. Each fragment is alone in its cell on a clean face, where a film that grows is crowded and rough. Energies are electronic, with no zero-point energy unless they say so. The slab is Ir125, with its lowest 75 atoms held, in a cell of 1.86 nm² by 25 Å, with a dipole correction. Its k-mesh is 2×2 shifted for structures and 3×3 shifted for energies, which are extrapolated from a Gaussian smearing of 0.2 eV. Each energy had a search for lower electronic states. rev-vdW-DF2's also tested for a magnet, and the other methods have spin only where it found one. Wavenumbers are with the slab held still, so by the reduced mass the stretch of a bond to one of its atoms is too low, by up to about half where that atom is much the lighter. Reactants and products are each at their lowest found, and apart, from runs that aren't among those timed here. Atoms count as bonded within 1.22 times the sum of their covalent radii plus 0.1 Å, and hollows of different stacking aren't told apart.", "search": "The learned potential PET-MAD began 18 scans and 40 guesses with the bonds half made, and refined the lowest, which it also tried at 24 other places. Another learned potential climbed from 32 copies of the lowest tops. DFT tried 4 of the lowest paths, and a lower one may exist. Moves between sites and conformers are taken to be faster than the step. One calculator jumped between all these structures, which is the likely cause of any warning on its trajectory's energy.", "known_errors": ["Against 15 barriers of small molecules on Ru, Rh, Ir and NiAl, derived from measurements (three are those of functionals that match molecular beams, one of them RPBE), the mean absolute error was 0.41 eV (46% of the mean size) in rev-vdW-DF2, 0.50 (55%) in r²SCAN+rVV10, 0.35 (39%) in optB88-vdW and 0.16 (18%) in RPBE. On average rev-vdW-DF2 put the 7 from the gas 0.56 eV (77%) too low, the 5 splittings on the surface 0.29 eV (31%) too low and the 3 recombinations 0.28 eV (22%) too high. In rev-vdW-DF2, 29 differences between them of over 0.2 eV (0.87 on average) were 58% off, and 86% had the right sign. So rev-vdW-DF2 missed our pass mark (0.2 eV and 25%, with differences under 50% off and 85% right in sign). RPBE met it. Trends between faces are barely tested. No measured case had a halogen, a precursor or a large ligand, or was on Mo or a silicide.", "A random 162 steps were searched again on PET-MAD alone, about three times as hard and from another seed. In rev-vdW-DF2 its top was over 0.1 eV lower (about 14% of a typical barrier) in 24, and that much higher in 11. Only 10 of the lower ones were converged saddles that lead to the products, and those were at most 0.5 eV lower.", "As a test of the program alone, VASP made r²SCAN+rVV10 single points on the same structures for 1099 steps of smaller fragments without spin. Its barriers differed from our DFT code's by a mean 0.004 eV (0.6% of their mean size), and by at most 0.03."], "outcome": "The top is a saddle that was converged on DFT's forces, with a negative curvature along its mode. DFT relaxations from its two sides gave the structures before and after it. Those could stop at 0.05 eV/Å, so either may be a shelf and no true minimum.", "top_above_the_reactants_eV": {"rev-vdW-DF2": 0.15, "r²SCAN+rVV10": 0.15, "optB88-vdW": 0.14, "RPBE": 0.32, "range": "0.18 eV, 95% of their mean size (0.01 eV without RPBE)"}, "reaction_energy_eV": {"rev-vdW-DF2": -0.31, "r²SCAN+rVV10": -0.37, "optB88-vdW": -0.3, "RPBE": -0.09, "range": "0.28 eV, 105% of their mean size (0.07 eV without RPBE)", "signs": "agree"}, "rates": {"about": "By transition-state theory, at kT/h over the highest in free energy of the top and the two sides, with no tunnelling, diffusion or count of equivalent paths. Where two fragments meet, a constant is per site, and is to be multiplied by both coverages. The adsorbate's atoms vibrate harmonically on a rigid slab, with imaginary modes and those under 50 cm⁻¹ raised to that, which understates the entropy of what is loosely bound.", "°C": [200, 300, 400], "forward": {"rev-vdW-DF2_zero_point_change_to_the_top_eV": 0.01, "rev-vdW-DF2_prefactor_over_the_top_at_300_°C_per_s": "1.1e+11", "log10_rate_constant_per_s": {"rev-vdW-DF2": [9.4, 9.6, 9.8], "r²SCAN+rVV10": [9.4, 9.6, 9.8], "optB88-vdW": [9.6, 9.8, 9.9], "RPBE": [7.6, 8.1, 8.5], "range": [2.0, 1.7, 1.4], "range_without_RPBE": [0.2, 0.2, 0.1]}}, "backward": {"rev-vdW-DF2_zero_point_change_to_the_top_eV": -0.02, "rev-vdW-DF2_prefactor_over_the_top_at_300_°C_per_s": "8.6e+12", "log10_rate_constant_per_s": {"rev-vdW-DF2": [8.2, 9.0, 9.6], "r²SCAN+rVV10": [7.5, 8.5, 9.2], "optB88-vdW": [8.5, 9.3, 9.9], "RPBE": [8.6, 9.4, 10.0], "range": [1.1, 0.9, 0.8], "range_without_RPBE": [1.0, 0.8, 0.7]}}}, "in_rev-vdW-DF2": {"apart": {"hfac*": "O to 1 Ir (×2); C to 1 Ir (×2); C to 2 Ir", "H2O*": "O to 1 Ir", "OH*": "O to 2 Ir", "Hhfac*": "O to 1 Ir (×2); C to 1 Ir (×2); C to 2 Ir"}, "along_the_path": {"before": {"eV_against_the_top_on_the_structures_mesh": -0.45, "parting_O15–H17_Å": 1.02, "forming_O6–H17_Å": 1.65, "bonded": "O to 1 Ir (×3); C to 1 Ir (×2); C to 2 Ir"}, "top": {"eV_against_the_top_on_the_structures_mesh": 0.0, "parting_O15–H17_Å": 1.77, "forming_O6–H17_Å": 1.02, "bonded": "O to 1 Ir (×3); C to 1 Ir (×2); C to 2 Ir"}, "after": {"eV_against_the_top_on_the_structures_mesh": -0.19, "parting_O15–H17_Å": 2.62, "forming_O6–H17_Å": 0.99, "bonded": "O to 1 Ir (×2); C to 1 Ir (×2); C to 2 Ir; O to 2 Ir"}}, "at_the_top": {"bonds_to_the_slab_Å": {"O1–Ir(s)": [2.01], "C2–Ir(s)": [2.14], "C3–Ir(s)": [2.31, 2.48], "C5–Ir(s)": [2.1], "O6–Ir(s)": [2.21], "O15–Ir(s)": [2.06]}, "own_bonds_Å": {"O1–C2": 1.36, "C2–C3": 1.48, "C3–C5": 1.46, "C5–O6": 1.43, "C5–C7": 1.53, "C7–F8": 1.34, "C7–F9": 1.36, "C7–F10": 1.36, "C2–C11": 1.54, "C11–F12": 1.35, "C11–F13": 1.35, "C11–F14": 1.36}, "bader_charge_e": -1.1, "bader_charges_e": {"O1": -0.94, "C2": 0.54, "C3": -0.11, "C5": 0.38, "O6": -1.01, "C7": 1.76, "F8": -0.64, "F9": -0.61, "F10": -0.63, "C11": 1.76, "F12": -0.64, "F13": -0.64, "F14": -0.61, "O15": -1.01}, "work_function_eV": {"clean": 5.81, "with_it": 5.72}, "d_band_centre_of_the_bonded_atoms_when_clean_eV": -2.03, "largest_move_of_a_slab_atom_Å": 0.17, "wavenumbers_cm-1": "155i 47 58 59 65 69 77 113 158 174 202 221 227 254 303 308 359 391 409 425 442 475 503 516 548 553 565 600 674 688 747 759 780 813 897 911 953 969 1061 1076 1095 1114 1146 1167 1186 1196 1276 1378 2906 3076 3610", "structure_Å": "O1 0.00 0.00 1.99; C2 1.35 -0.07 2.04; C3 2.04 -1.39 2.04; H4 3.03 -1.35 2.48; C5 1.43 -2.71 2.10; O6 0.00 -2.78 2.13; C7 2.00 -3.62 3.19; F8 3.35 -3.65 3.17; F9 1.61 -3.18 4.41; F10 1.55 -4.89 3.07; C11 1.89 0.88 3.14; F12 3.24 0.90 3.19; F13 1.45 2.14 2.97; F14 1.44 0.46 4.35; O15 -1.40 -5.08 1.86; H16 -1.35 -5.91 2.38; H17 -0.36 -3.71 2.31; Ir(s) -0.57 0.11 0.07; Ir(s) 2.20 0.14 0.09; Ir(s) 2.21 -2.71 0.15; Ir(s) -0.59 -2.63 0.01; Ir(s) -0.51 -5.40 0.03"}}, "notes": ["Whatever has over nine atoms other than H is in a wider cell than the rest. Each energy is taken against its own cell's clean slab."], "notes_on_the_results": {"doubts": ["The minimum just before the top, with the reactants side by side, lies 0.29 eV below them apart, so the barrier from there is that much higher."]}, "run_times": ["a search for a fragment's poses with the learned potential PET-MAD (139 atoms): 1,289 s on 16 vCPUs (AMD EPYC).", "a search for a step's saddles with the learned potential PET-MAD (142 atoms): 1,239 s on 16 vCPUs (AMD EPYC).", "rev-vdW-DF2 search for a saddle and its ends in our DFT code, with the learned potential PET-MAD choosing the steps, 2 runs (142 atoms): 2,599 to 13,243 s each on 16 vCPUs (Intel Xeon).", "rev-vdW-DF2 relaxation of a slab in our DFT code (125 atoms): 186 s on 16 vCPUs (Intel Xeon).", "a run of our DFT code that needed more memory, 2 runs (125 to 142 atoms): 335 to 450 s each on 16 vCPUs (Intel Xeon).", "rev-vdW-DF2 single point on a slab in our DFT code, with a search for lower electronic states, 2 runs (125 to 142 atoms): 863 to 1,500 s each on 32 vCPUs (Intel Xeon).", "r²SCAN+rVV10 single point on a slab in our DFT code, with a search for lower electronic states, 2 runs (125 to 142 atoms): 405 to 960 s each on 16 vCPUs (AMD EPYC, Intel Xeon).", "optB88-vdW single point on a slab in our DFT code, with a search for lower electronic states, 2 runs (125 to 142 atoms): 155 to 342 s each on 16 vCPUs (AMD EPYC, Intel Xeon).", "RPBE single point on a slab in our DFT code, with a search for lower electronic states, 2 runs (125 to 142 atoms): 186 to 231 s each on 16 vCPUs (AMD EPYC, Intel Xeon).", "rev-vdW-DF2 single point on a slab in our DFT code, with a search for lower electronic states (125 atoms): 291 s on 16 vCPUs (Intel Xeon).", "searches for saddles and their ends with a learned potential, and not DFT (142 atoms): 22 s on one shared H100.", "rev-vdW-DF2 force constants of an adsorbate by finite differences in our DFT code, 3 runs (142 atoms): 1,546 to 2,875 s each on 16 vCPUs (AMD EPYC, Intel Xeon)."]}